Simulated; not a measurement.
{"formula": "Ce2O3", "space_group": "P-3m1", "property": "relaxed structure and ground state", "method": {"name": "revPBE+D3", "program": "dft", "in_general": "The crystal is relaxed with density functional theory in a plane-wave PAW code, using revPBE+D3, with spin. That is revPBE, a GGA functional, with the D3(BJ) correction for dispersion forces. DFT starts from a learned potential's guess (PET-MAD or PET-OMat) where that lies near the starting structure, and from the starting structure too where the guess goes far. A few collinear magnetic orders are tried wherever a moment survives, and the relaxation keeps the starting symmetry unless such an order lowers it. All this is at 0 K, for perfectly ordered crystals, without zero-point energy, spin–orbit coupling or a Hubbard U.", "caveats": ["The ground state's runs didn't search the filling of the open d or f shell, so a state of lower energy, perhaps with a gap, may have been missed.", "A structure of 1926 has it in P321. This is the accepted one, in P-3m1."]}, "notes": ["Ce's 4f electrons are in the valence. Functionals often place such levels poorly, and we haven't tested revPBE+D3 on them."], "values": {"volume_Å3_per_atom": 15.11, "density_g_per_cm3": 7.21, "formation_energy_eV_per_atom": -3.216, "band_gap_eV": 0.0, "magnetic_order": "ferromagnetic", "net_spin_moment_μB_per_formula_unit": 2.0, "largest_atomic_spin_moment_μB": 0.81}, "structure": {"cell": {"a": 3.816, "c": 5.991}, "sites": [["Ce", "2d", "1/3", "2/3", 0.2435], ["O", "1a", 0, 0, 0], ["O", "2d", "1/3", "2/3", 0.6437]], "relaxed_in": "revPBE+D3", "starting_structure": "a calculated one from the Materials Project", "before_relaxation": {"space_group": "P-3m1", "cell": {"a": 3.871, "c": 5.896}, "sites": [["Ce", "2d", "1/3", "2/3", 0.2387], ["O", "1a", 0, 0, 0], ["O", "2d", "1/3", "2/3", 0.6489]]}}, "notes_on_the_results": {"notes": ["Relaxed Ce₂O₃: space group P-3m1, 5 atoms in the primitive cell, 15.11 Å³ per atom, 7.21 g/cm³", "Neighbours: Ce has 7 O (3 at 2.30, 1 at 2.40 and 3 at 2.64 Å). O1 has 6 Ce at 2.64 Å. O2 has 4 Ce (3 at 2.30 and 1 at 2.40 Å). The shortest Ce–Ce distance is 3.66 Å.", "Formation energy: −3.216 eV per atom, from fcc Ce (space group Fm-3m) and O₂ molecules.", "Magnetism: ferromagnetic, with a net moment of 2.00 μB per formula unit (μ₀M = 0.309 T). The pairs that O bridges at over 140° are Ce–O–Ce at 5.28 Å (180°). The moments within atomic spheres, whose radii are about 0.4 of each atom's shortest bond and so grow with it, are Ce 0.81, O1 −0.04 μB.", "This is the lowest state found from 13 collinear starts. On the structure relaxed from parallel spins, rougher runs with fewer k-points give the states these energies in meV per Ce, by the share of Ce–Ce pairs that are opposed: parallel, 0; none at 3.66 Å, all at 3.78 Å and none at 5.28 Å, +29; all at 3.66 Å, none at 3.78 Å and all at 5.28 Å, +56; 2/3 at 3.66 Å, 2/3 at 3.78 Å and none at 5.28 Å, +59. With each relaxed and with the full k-points, the best other state lies 25 meV per Ce higher. The list leaves out further states, from +59 up.", "Band gap (revPBE+D3): none, so it is a metal. The density of states at the Fermi level, averaged over about 0.1 eV, is 1.96 per eV per atom. Its spin polarisation is 100%, in favour of the majority spin. It is a half-metal: the minority spin has a gap of 3.80 eV, with the Fermi level 3.49 eV above the gap's lower edge."]}, "run_times": {"this_calculation": ["revPBE+D3 single point, 18 runs: from 1 s (5 atoms, 288 k-points, light settings) to 33 s (10 atoms, 144 k-points, spin-polarised, light settings) on 4 vCPUs (AMD EPYC), summing to 3.8 min.", "revPBE+D3 relaxation (5 atoms, 600 k-points, spin-polarised, 7 steps): 29 s on 4 vCPUs (AMD EPYC).", "revPBE+D3 relaxation (10 atoms, 400 k-points, spin-polarised, 5 steps): 52 s on 16 vCPUs (Intel Xeon).", "revPBE+D3 single point with band energies (5 atoms, 1,690 k-points, bands at 349 k-points, spin-polarised): 8 s on 16 vCPUs (AMD EPYC).", "revPBE+D3 single point with band energies, 2 runs (5 atoms, 1,690 k-points, spin-polarised): 17 s (bands at 55 k-points) and 17 s (bands at 42 k-points) on 4 vCPUs (AMD EPYC).", "s-dftd3, D3 dispersion energies at several volumes (5 atoms): 1 s on 4 vCPUs (Intel Xeon).", "Together these used 35 vCPU-minutes."]}}